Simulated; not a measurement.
{"formula": "PbTi2O5", "space_group": "Pmmn", "property": "band gap under pressure", "method": {"name": "r²SCAN, from cells of slightly less and more volume with the shape and atoms relaxed, at 0 K", "program": "dft", "known_error": "In our tests of r²SCAN on nine mostly stiff crystals without moments, the gap's dE/d ln V was on average 1.0 eV from the measured one and its dE/dP 7 meV per GPa, though a soft crystal's error per GPa can be many times that."}, "notes": ["The slopes leave out spin–orbit coupling, which can change them.", "The remaining notes are on the crystal's structure and ground state.", "The gap in r²SCAN is typically 20 to 30% too narrow, by our tests."], "structure": {"origin_choice": 2, "cell": {"a": 3.744, "b": 11.586, "c": 5.071}, "sites": [["Pb", "2a", 0.25, 0.25, 0.1214], ["Ti", "4e", 0.25, 0.5954, 0.3965], ["O", "2b", 0.25, 0.75, 0.5317], ["O", "4e", 0.25, 0.0744, 0.4881], ["O", "4e", 0.25, 0.6158, 0.0637]], "relaxed_in": "r²SCAN", "starting_structure": "a calculated one, made by putting other elements into a structure from the Materials Project or the Crystallography Open Database and relaxing it with the learned potential PET-OMat"}, "values": {"gap_slope_with_pressure_meV_per_GPa": -141, "gap_slope_with_log_volume_eV": 4.13, "least_direct_gap_slope_with_log_volume_eV": 3.47, "hydrostatic_bulk_modulus_GPa": 29.3}, "ground_state": {"method": "r²SCAN", "program": "dft", "energy_above_hull_meV_per_atom": 39, "band_gap_eV": 2.74, "band_gap_with_spin_orbit_eV": 2.72, "magnetic_order": "none"}, "notes_on_the_results": {"notes": ["With 2% less and more volume (steps of 0.02 in ln V), and the shape and atoms relaxed, the pressure changes by +0.55 and −0.62 GPa, which is a bulk modulus of 29.3 GPa. Each 1% of volume changes a by −0.14%, b by 0.07% and c by 1.06%.", "The r²SCAN gap changes by −78 meV when squeezed and by +87 meV when stretched, so dE/d ln V is 4.13 eV and dE/dP is −140.7 meV per GPa.", "The least direct gap changes by −67 meV when squeezed and by +72 meV when stretched, so its dE/d ln V is 3.47 eV and its dE/dP is −118.1 meV per GPa."]}, "run_times": {"this_property": ["r²SCAN relaxation in a fixed cell, 6 runs (16 atoms, 160 k-points): from 6 s (1 step) to 20 s (6 steps) on 16 vCPUs (AMD EPYC), summing to 75 s.", "r²SCAN single point with band energies, 3 runs (16 atoms, bands at 49 k-points): from 7 s to 12 s (both of those: 40 k-points) on 4 vCPUs (AMD EPYC), summing to 27 s.", "Together these used 22 vCPU-minutes."]}}